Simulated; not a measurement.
{"formula": "ThFe4Al8", "space_group": "I4/mmm", "property": "orbital make-up of the electronic states", "method": {"name": "r²SCAN, with Löwdin's projections of the states", "program": "our DFT code", "known_error": "In our tests on 61 crystals, our DFT code and VASP agreed within 0.05 eV on a centre and 1 point on a share nine times in ten, but another choice of orbitals often changes a share by 10 to 60% of itself, and typically moves a centre by 0.1 eV, or by 0.3 for an early metal's d and 0.7 for a metal's p."}, "notes": ["Our DFT code projects the states on free atoms' orbitals, made orthogonal by Löwdin's method, and our own script averages over energy, so counts and shares are approximate.", "A shell's centre is the mean energy of the middle 80% of its filled states, over all its element's atoms, and its marks are the means around their 10% and 90% points. Its count includes its share of the bonds, so a formally empty shell has one too.", "Energies are from the Fermi level, and states are counted down to −12 eV, or −17 for Th 6d and Al 3p. A shell may have gaps between its marks, so its centre is a mean and needn't be a level. Weight in a distant band can pull a mark far out, and the centre too.", "Densities of states are of both spins, and are converged to about 5%, except beside narrow peaks and in dips. Those at the Fermi level are averaged over about 0.1 eV, so beside a steep edge they take in its tail.", "The rest of the states lies in shells that aren't named, such as most elements' outer s, or in no orbital, as between the atoms. Most metals' empty p shells aren't projected on, so their neighbours' counts and shares take in part of that weight.", "The d shell of Th is wide enough to take in part of the neighbours' states, so its weight in the filled states and at the Fermi level can be too high.", "The f shell of Th is empty in the free atom, so its count is mixed in from other states, and its weight in the filled states and at the Fermi level depends much on the projection.", "These states are calculated without spin–orbit coupling, which would split Th 5f and Th 6d.", "The remaining notes are on the crystal's structure and ground state.", "r²SCAN can give a metal moments that are too large, or that the real one lacks, and can choose the wrong order."], "values": {"filled_shells": {"Th 6d": {"electrons_per_atom": 3.2, "centre_eV": -2.83, "lower_mark_eV": -6.3, "upper_mark_eV": -0.7}, "Th 5f": {"electrons_per_atom": 0.6, "centre_eV": -1.47, "lower_mark_eV": -4.1, "upper_mark_eV": -0.2}, "Fe 3d": {"electrons_per_atom": 6.9, "centre_eV": -2.18, "lower_mark_eV": -4.0, "upper_mark_eV": -0.6}, "Al 3p": {"electrons_per_atom": 2.2, "centre_eV": -3.68, "lower_mark_eV": -7.8, "upper_mark_eV": -0.8}}, "states_at_the_fermi_level_per_eV_per_atom": 0.49, "mean_states_per_eV_per_atom_in_ranges_from_the_fermi_level": {"−1.5 to 0 eV": 0.7, "−0.3 to 0 eV": 0.58, "0 to 0.3 eV": 0.37, "0 to 1.5 eV": 0.44}, "shares_at_the_fermi_level_percent": {"Fe 3d": 48, "Al 3p": 32, "Th 6d": 5, "Th 5f": 4, "the rest": 11}, "states_at_the_fermi_level_per_eV_per_atom_of_its_element": {"Th 6d": 0.33, "Th 5f": 0.27, "Fe 3d": 0.76, "Al 3p": 0.25}}, "structure": {"cell": {"a": 8.841, "c": 5.008}, "sites": [["Th", "2a", 0, 0, 0], ["Fe", "8f", 0.25, 0.25, 0.25], ["Al", "8i", 0.3477, 0, 0], ["Al", "8j", 0.275, 0.5, 0]], "relaxed_in": "r²SCAN", "starting_structure": "a calculated one from the Materials Project"}, "ground_state": {"method": "r²SCAN", "program": "our DFT code", "energy_above_hull_meV_per_atom": 0, "magnetic_order": "antiferromagnetic"}, "notes_on_the_results": {"notes": ["Within 1.5 eV of the Fermi level the density of states, per eV and atom and averaged over about 0.1 eV, is highest (0.79) at the lower end of that range. Within 1.5 eV of the Fermi level it is lowest (0.26) at +0.50 eV."]}, "run_times": {"this_property": ["Our DFT code, r²SCAN single point with density of states (13 atoms, 8×8×8 k-mesh, 15×15×15 k-mesh for the density of states, spin-polarised): 98 s on 16 vCPUs (AMD EPYC)."]}}